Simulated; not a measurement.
{"formula": "NaTl2Rh3F12", "space_group": "R-3m", "property": "band gap", "method": {"name": "HSE06, without phonons or spin–orbit coupling, but for the values that name the coupling", "program": "dft", "known_error": "In our tests on 13 compounds of Ru, Rh or Os without moments, to which it gave under 2.3 eV, HSE06's gap was always wider than the measured one, by 0.35 eV on average."}, "notes": ["If this gap lies between the filled and the empty d levels of Rh, excitations within that shell can absorb light far below it.", "HSE06's band edges were sought on its k-mesh, at points where the ground state's bands lie at or near their edges, and where its own levels pointed to a narrower gap. So a place that symmetry doesn't fix is usually taken from those bands, and is only rough.", "The change that spin–orbit coupling makes to the gap is from HSE06 made self-consistent with it.", "In our tests on five halides of Tl or Pb, HSE06's gap with the coupling was 0.4 to 1.0 eV narrower than the measured one.", "Coordinates of k are in the reciprocal axes of the conventional cell."], "values": {"band_gap_eV": 3.23, "gap_type": "indirect", "valence_top_at": "zone-boundary point k = (0.5, 0, 0.5)", "conduction_bottom_at": "Γ", "least_direct_gap_eV": 3.33, "least_direct_gap_at": "near k = (0, 0, 0.83)", "band_gap_with_spin_orbit_eV": 3.14, "least_direct_gap_with_spin_orbit_eV": 3.21}, "structure": {"cell": {"a": 7.362, "c": 17.876}, "sites": [["Na", "3a", 0, 0, 0], ["Tl", "6c", 0, 0, 0.3705], ["Rh", "9d", 0.5, 0, 0.5], ["F", "18h", 0.1366, 0.8634, 0.1531], ["F", "18h", 0.1571, 0.8429, 0.7234]], "relaxed_in": "r²SCAN", "starting_structure": "a calculated one from the Alexandria database"}, "ground_state": {"method": "r²SCAN", "program": "dft", "energy_above_hull_meV_per_atom": 29, "band_gap_eV": 1.51, "band_gap_with_spin_orbit_eV": 1.43, "magnetic_order": "none"}, "run_times": {"this_property": ["HSE06 single point with band energies, 2 runs (18 atoms, bands at 3 k-points): 34 s (16 k-points) and 55 s (50 k-points) on 16 vCPUs (Intel Xeon).", "HSE06+SOC single point with band energies (18 atoms, 16 k-points, bands at 3 k-points): 2.5 min on 32 vCPUs (Intel Xeon).", "Together these used 1.7 vCPU-hours."]}}